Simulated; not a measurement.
{"formula": "GdIn3S6", "space_group": "P2_1/m", "property": "electric field gradients and quadrupole couplings", "method": {"name": "r²SCAN", "program": "dft", "known_error": "In our tests on 74 crystals, none a known magnet or with a U, 83 quadrupole couplings lay typically 10% from the measured ones, but small ones can be far off, and in four salts with nearly degenerate d orbitals Fe's Mössbauer splittings were mostly 1.6 to 3 times too large."}, "notes": ["The gradients are for atoms at rest. Vzz is the tensor's principal value of largest size. A coupling is the size of eQVzz/h, for the isotope's tabulated quadrupole moment Q (Stone, IAEA, INDC(NDS)-0833, 2021). A site's number counts its element's sites in the structure's order.", "Spin–orbit coupling is left out, which can move the gradients at and beside Gd and In. In our tests it moved some heavy elements' by next to nothing, and Bi's in Bi₂Se₃ by over half.", "The gradient at Gd is less sure than the known error says: in our tests on three metals, Gd's was 0.4 to 1.6 times the measured one.", "The gradients are those of the magnetic state, whose order, uneven filling of the orbitals or slight distortion can give a site a gradient or an asymmetry that the structure's symmetry forbids. Where it makes a site's atoms differ, the largest is given. An NQR line leaves out the hyperfine field of that order, which would split it.", "The remaining notes are on the crystal's structure and ground state.", "The gap in r²SCAN is typically 20 to 30% too narrow, by our tests.", "r²SCAN can choose the wrong magnetic order, or give one to a crystal that really has none."], "caution": "Some of these results are doubtful; see the notes after them.", "values": {"sites": {"Gd": {"Vzz_1e21_V_per_m2": 5.26, "asymmetry": 0.67, "isotope": "155Gd", "quadrupole_coupling_size_MHz": 161, "highest_NQR_line_MHz": 86.6}, "In1": {"Vzz_1e21_V_per_m2": -5.56, "asymmetry": 0.5, "Vzz_axis": "towards a neighbouring S", "isotope": "115In", "quadrupole_coupling_size_MHz": 104, "highest_NQR_line_MHz": 16.9}, "In2": {"Vzz_1e21_V_per_m2": -3.81, "asymmetry": 0.91, "Vzz_axis": "along b", "isotope": "115In", "quadrupole_coupling_size_MHz": 71.0, "highest_NQR_line_MHz": 11.0}, "In3": {"Vzz_1e21_V_per_m2": 4.75, "asymmetry": 0.47, "Vzz_axis": "at 62° to its shortest bond (to S)", "isotope": "115In", "quadrupole_coupling_size_MHz": 88.7, "highest_NQR_line_MHz": 14.5}, "S1": {"Vzz_1e21_V_per_m2": -6.29, "asymmetry": 0.24, "isotope": "33S", "quadrupole_coupling_size_MHz": 10.6, "highest_NQR_line_MHz": 5.33}, "S2": {"Vzz_1e21_V_per_m2": -8.84, "asymmetry": 0.32, "isotope": "33S", "quadrupole_coupling_size_MHz": 14.8, "highest_NQR_line_MHz": 7.55}, "S3": {"Vzz_1e21_V_per_m2": 3.54, "asymmetry": 0.44, "isotope": "33S", "quadrupole_coupling_size_MHz": 5.95, "highest_NQR_line_MHz": 3.07}, "S4": {"Vzz_1e21_V_per_m2": -3.58, "asymmetry": 0.36, "isotope": "33S", "quadrupole_coupling_size_MHz": 6.01, "highest_NQR_line_MHz": 3.07}, "S5": {"Vzz_1e21_V_per_m2": -1.94, "asymmetry": 0.71, "isotope": "33S", "quadrupole_coupling_size_MHz": 3.26, "highest_NQR_line_MHz": 1.76}, "S6": {"Vzz_1e21_V_per_m2": -2.89, "asymmetry": 0.74, "isotope": "33S", "quadrupole_coupling_size_MHz": 4.85, "highest_NQR_line_MHz": 2.64}}}, "structure": {"cell": {"a": 10.883, "b": 3.865, "c": 11.242, "beta": 112.14}, "sites": [["Gd", "2e", 0.2035, 0.25, 0.0524], ["In", "2e", 0.3339, 0.25, 0.4402], ["In", "2e", 0.597, 0.25, 0.1694], ["In", "2e", 0.9823, 0.25, 0.7044], ["S", "2e", 0.1046, 0.25, 0.4514], ["S", "2e", 0.2397, 0.25, 0.7967], ["S", "2e", 0.5612, 0.25, 0.3958], ["S", "2e", 0.5877, 0.25, 0.9275], ["S", "2e", 0.7598, 0.25, 0.7425], ["S", "2e", 0.9631, 0.25, 0.102]], "relaxed_in": "r²SCAN", "starting_structure": "a calculated one from the Open Quantum Materials Database"}, "ground_state": {"method": "r²SCAN", "program": "dft", "energy_above_hull_meV_per_atom": 28, "magnetic_order": "ferromagnetic", "kind_of_order_is_decided_in_this_method": false}, "notes_on_the_results": {"notes": ["By Löwdin's projections, In1's p orbital along the axis of Vzz holds 0.52 electrons, and the two across it 0.50 each on average; In2's p orbital along the axis of Vzz holds 0.51 electrons, and the two across it 0.51 each on average; In3's p orbital along the axis of Vzz holds 0.50 electrons, and the two across it 0.52 each on average. These counts move charge from anions to cations, so they compare only between sites with like neighbours, and to about 0.03 electron. In our tests an imbalance of under 0.2 electron followed the gradient poorly.", "Where the asymmetry is near 1, Vzz's sign and axis say little.", "The remaining notes are on the crystal's structure and ground state.", "The magnetic order is undecided, since the lowest states are too close to rank with confidence."]}, "run_times": {"this_property": ["r²SCAN single point with electric field gradients (20 atoms, 100 k-points, spin-polarised): 58 s on 16 vCPUs (AMD EPYC).", "r²SCAN single point (20 atoms, 100 k-points, spin-polarised): 1.9 min on 16 vCPUs (AMD EPYC).", "Together these used 46 vCPU-minutes."]}}